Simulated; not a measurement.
{"material": "amorphous Zr₅₅Si₃₇La₈ oxynitride with 21% N", "nominal_atomic_percent": {"La": 2.88, "N": 13.43, "O": 50.52, "Si": 13.34, "Zr": 19.83}, "how_its_cells_were_made": "The learned potential PET-MAD-S 1.6 cooled 6 melts of about 98 atoms (starting temperature 3700 to 4100 K) at 82 to 90 K/ps, with its pressure corrected to DFT's, to 45% of their starting temperature, and then to 300 K in a few ps. VASP, in r²SCAN+rVV10 without spin, then relaxed each glass's atoms and volume at 0 K. Springs kept the hot anions from pairing. So fast a quench leaves more disorder than a real glass has, and the composition may really crystallise or unmix.", "cell": "Number 5 of 6. One cell's values scatter about the glass's.", "atoms_in_the_cell": {"La": 3, "N": 13, "O": 51, "Si": 13, "Zr": 20}, "structure": {"method": "A learned potential's quench, last relaxed in r²SCAN+rVV10 by our DFT code.", "cubic_cell_side_angstrom": 10.801, "positions_angstrom": {"La": [[2.46, 3.42, 5.77], [3.0, 10.26, 7.82], [8.44, 1.53, 9.98]], "N": [[6.3, 7.8, 9.75], [9.07, 0.89, 4.44], [8.46, 7.91, 8.16], [9.63, 6.05, 6.67], [1.73, 7.68, 7.15], [6.59, 4.6, 4.69], [10.4, 0.17, 0.32], [6.28, 10.69, 4.14], [6.74, 2.42, 2.94], [1.56, 7.75, 4.14], [1.87, 10.13, 5.62], [6.71, 4.88, 7.6], [3.38, 5.72, 5.11]], "O": [[1.28, 3.91, 0.39], [2.14, 1.57, 4.42], [8.9, 6.33, 4.3], [2.61, 9.35, 1.94], [2.13, 10.1, 10.47], [6.25, 1.78, 0.47], [2.35, 1.81, 7.91], [4.04, 2.98, 10.59], [8.54, 8.65, 0.09], [7.74, 10.02, 6.26], [9.97, 6.15, 9.6], [4.52, 0.61, 6.42], [4.16, 9.08, 4.45], [0.08, 2.16, 3.02], [3.54, 8.16, 9.26], [9.15, 4.02, 8.62], [9.39, 3.84, 5.05], [9.11, 2.76, 1.11], [0.74, 5.24, 4.63], [2.11, 1.28, 1.22], [0.13, 2.36, 9.36], [4.47, 2.66, 4.56], [0.55, 8.04, 1.53], [4.09, 0.47, 2.5], [4.06, 4.42, 7.23], [2.36, 5.5, 2.53], [7.41, 5.84, 0.38], [4.32, 0.17, 0.09], [6.54, 7.32, 5.48], [0.5, 0.04, 8.47], [4.24, 5.37, 9.66], [4.77, 7.02, 7.49], [5.85, 8.96, 1.85], [0.38, 8.62, 9.68], [6.65, 6.74, 2.9], [3.76, 7.02, 0.88], [8.09, 0.13, 1.68], [7.44, 10.35, 9.12], [0.15, 1.89, 6.56], [5.29, 9.54, 7.91], [5.29, 1.65, 8.83], [6.94, 3.77, 9.95], [1.81, 6.17, 9.98], [6.74, 2.25, 5.78], [5.17, 4.9, 1.46], [0.26, 9.97, 3.16], [8.23, 4.62, 2.59], [8.26, 9.02, 4.02], [1.39, 4.76, 7.82], [10.42, 8.65, 6.02], [7.91, 1.8, 7.8]], "Si": [[3.08, 0.02, 1.23], [0.54, 10.2, 9.98], [7.53, 5.6, 3.66], [10.0, 5.38, 5.19], [5.08, 8.12, 8.65], [2.12, 6.1, 4.04], [1.28, 8.75, 2.81], [7.91, 10.52, 4.67], [4.88, 1.62, 10.4], [7.72, 8.77, 9.46], [1.28, 8.53, 5.72], [6.05, 2.94, 4.43], [0.77, 1.63, 8.03]], "Zr": [[9.45, 9.58, 1.59], [10.57, 7.39, 8.04], [6.86, 3.86, 1.19], [3.79, 0.3, 4.6], [6.42, 0.46, 7.27], [2.9, 6.18, 8.06], [5.92, 8.59, 3.89], [8.46, 7.89, 5.98], [0.39, 2.17, 1.07], [2.15, 7.96, 0.1], [7.96, 5.69, 9.21], [5.22, 3.87, 8.78], [0.31, 4.49, 9.43], [5.27, 5.7, 5.95], [8.91, 2.61, 3.3], [3.21, 4.92, 0.74], [5.84, 7.06, 0.95], [6.15, 0.43, 2.14], [8.11, 3.57, 6.81], [0.4, 0.66, 4.78]]}}, "density": {"method": "The volume that VASP's r²SCAN+rVV10 gave after the learned potential's quench.", "known_error": "It was 4% from the measured density (root mean square) in 45 oxide glasses and dense films.", "g_per_cm3": 4.75}, "thermal_conductivity": {"method": "Calculated by the harmonic theory of Allen and Feldman, in r²SCAN+rVV10 without spin, by our plane-wave PAW DFT code. That relaxed the cell's atoms again at its volume, to 0.003 eV/Å, and found its force constants by perturbation theory, at 500 eV and Γ. They were interpolated to 4×4×4 wavevectors, with the long-ranged forces of the Born charges. A mode's diffusivity sums its couplings to the others by the heat flux, and we gave that sum's delta function a Gaussian's standard deviation of 1.3 meV, which is four spacings of the lower half of the modes. The modes have Bose–Einstein statistics, and the structure is frozen at every temperature. Anharmonicity, the long free paths of sound waves, any electrons' heat and a film's interfaces are left out.", "known_error": "It usually reads low, and it failed its check on films. For about 55 bulk oxide glasses at room temperature, it gave a median 0.8 of the measured value, and 0.65 to 1.1 for eight in ten. About a quarter of those were measured as diffusivities, which we multiplied by our own heat capacities. For 19 oxide and nitride films the median was 0.8 too, but that range was 0.5 to 1.6, and it predicted the changes between one laboratory's films no better than assuming none. In–Zn and In–Ga–Zn oxides read 0.45 to 0.75, and no oxide of Hf or Zr could be checked. Other temperatures are nearly unchecked, and the cold values can be much lower still, as Si₃N₄'s was at 100 K.", "at_300_k_w_per_m_k": 0.866, "along_x_y_and_z_at_300_k_w_per_m_k": [0.933, 0.783, 0.883], "by_temperature_w_per_m_k": {"100 K": 0.413, "150 K": 0.585, "200 K": 0.71, "250 K": 0.801, "300 K": 0.866, "400 K": 0.951, "500 K": 1.0, "600 K": 1.03}}, "dielectric_response": {"method": "Perturbation theory in r²SCAN+rVV10 by our DFT code, on a shifted 2×2×2 mesh, with the ions' part from the harmonic modes at Γ. One soft mode can dominate that part in a cell.", "known_error": "These weren't themselves checked against measurements. In 356 oxide cells both constants were a median 2% above those of a method in VASP, whose static constant erred by about 25% against measured oxides. That one was 1.6 to 1.8 times too high for five of nine films with much La or Zr, and only 0.4 to 0.6 of the four highest measured constants, those of Nb₂O₅, SrTa₂O₆, LaLuO₃ and a bismuth borate.", "electronic_dielectric_constant": 4.38, "static_dielectric_constant": 18.5, "mean_born_charges_e": {"La": 4.15, "N": -2.81, "O": -2.36, "Si": 3.5, "Zr": 4.94}}, "run_times": ["r²SCAN+rVV10 relaxation, perturbation theory with a field and Allen–Feldman sums in our DFT code (100 atoms): 527 s on 16 vCPUs (AMD EPYC)."]}